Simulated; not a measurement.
{"formula": "Ba2SeS", "space_group": "Pmmn", "property": "phonon spectrum", "method": {"name": "harmonic phonons by finite displacements in r²SCAN+rVV10", "program": "The DFT code for the forces and phonopy 4.13 for the interpolation, with our own scripts for the force constants and sums", "known_error": "In our tests of r²SCAN on insulators without moments, the highest optical frequency at Γ, without any longitudinal shift, was typically 1.3% from the measured one (91 crystals) and the entropy at 298 K 1.2% (62), with nine in ten within about 6 and 4%, but one soft polar mode was 30% too low."}, "notes": ["The force constants are from frozen waves at 8 distinct wavevectors, on a superlattice that is at least 9 Å across.", "The LO–TO splitting is from Born charges and ε∞ found by perturbation theory with r²SCAN.", "The optical frequencies at Γ are without the shift of the longitudinal modes.", "On a superlattice under 10 Å across the displacements may be off by 5% or more, since it has few of the long waves on which they rest.", "The sums over the modes are given whether or not the crystal survives to each temperature, and leave out anharmonicity and thermal expansion.", "An instability between the calculated wavevectors could be missed, as could a weak one to a uniform strain.", "The Debye temperature is that of a Debye spectrum with the same mean frequency, and can lie far from the usual one, which rests on the sound waves.", "The dispersion's lines are in the reciprocal axes of the conventional cell, and run from Γ up to the wave that doubles the primitive cell. A point with * is interpolated, which is least sure for the lowest branches, and can make a real mode imaginary. At ζ = 0 the longitudinal modes have their shift for that direction. On a superlattice under 10 Å across, a low mode with * can be off by half or more, as one was in our test of HfVGe.", "Wavevectors q are in the reciprocal axes of the conventional cell.", "The remaining notes are on the crystal's structure and ground state.", "The gap in r²SCAN+rVV10 is typically 20 to 30% too narrow, by our tests."], "structure": {"origin_choice": 2, "cell": {"a": 4.592, "b": 6.507, "c": 9.196}, "sites": [["Ba", "2a", 0.25, 0.25, 0.1181], ["Ba", "2a", 0.25, 0.25, 0.632], ["Se", "2b", 0.25, 0.75, 0.6264], ["S", "2b", 0.25, 0.75, 0.1232]], "relaxed_in": "r²SCAN+rVV10", "starting_structure": "a calculated one from the Open Quantum Materials Database"}, "values": {"has_imaginary_modes": false, "highest_frequency_cm-1": 240, "optical_frequencies_at_gamma_cm-1": [57, 58, 65, 65, 75, 76, 96, 108, 110, 111, 113, 119, 127, 127, 134, 143, 159, 162, 166, 194, 194], "highest_longitudinal_frequency_at_gamma_cm-1": 240, "frequencies_at_zone_boundary_cm-1": {"q = (0, 0, 1/2)": [33, 35, 48, 51, 66, 67, 70, 75, 84, 91, 92, 94, 110, 112, 129, 132, 133, 143, 156, 159, 163, 166, 202, 238], "q = (0, 1/2, 0)": [42, 42, 42, 42, 74, 74, 75, 75, 97, 97, 112, 112, 117, 117, 131, 131, 135, 135, 166, 166, 180, 180, 206, 206], "q = (1/2, 0, 0)": [56, 56, 58, 58, 68, 68, 76, 76, 96, 96, 111, 111, 116, 116, 128, 128, 131, 131, 147, 147, 168, 168, 201, 201], "q = (0, 1/2, 1/2)": [58, 58, 65, 65, 65, 65, 73, 73, 96, 96, 111, 111, 112, 112, 121, 121, 140, 140, 166, 166, 178, 178, 216, 216], "q = (1/2, 0, 1/2)": [58, 58, 67, 67, 68, 68, 76, 76, 97, 97, 106, 106, 121, 121, 127, 127, 131, 131, 147, 147, 168, 168, 199, 199], "q = (1/2, 1/2, 1/2)": [69, 69, 76, 76, 82, 82, 85, 85, 105, 105, 117, 117, 117, 117, 125, 125, 130, 130, 166, 166, 170, 170, 203, 203], "q = (1/2, 1/2, 0)": [73, 73, 76, 76, 81, 81, 81, 81, 96, 96, 117, 117, 119, 119, 129, 129, 132, 132, 165, 165, 170, 170, 203, 203]}, "dispersion_cm-1": {"(ζ, 0, 0)": {"ζ = 0": [0, 0, 0, 57, 58, 65, 65, 75, 76, 96, 110, 111, 113, 119, 124, 127, 127, 134, 143, 159, 166, 194, 194, 230], "ζ = 1/8*": [19, 26, 37, 62, 64, 64, 68, 76, 76, 93, 107, 107, 116, 118, 125, 127, 128, 134, 142, 158, 168, 190, 190, 228], "ζ = 1/4*": [36, 49, 61, 62, 67, 70, 72, 76, 87, 90, 103, 105, 116, 120, 120, 129, 129, 133, 142, 154, 173, 180, 183, 223], "ζ = 3/8*": [50, 58, 61, 63, 63, 67, 77, 78, 95, 98, 101, 111, 116, 116, 123, 130, 130, 131, 144, 150, 169, 171, 189, 213], "ζ = 1/2": [56, 56, 58, 58, 68, 68, 76, 76, 96, 96, 111, 111, 116, 116, 128, 128, 131, 131, 147, 147, 168, 168, 201, 201]}, "(0, ζ, 0)": {"ζ = 0": [0, 0, 0, 57, 58, 65, 66, 75, 76, 96, 108, 110, 111, 113, 119, 127, 134, 137, 159, 162, 166, 194, 194, 217], "ζ = 1/8*": [12, 12, 29, 56, 57, 68, 68, 75, 76, 98, 108, 112, 113, 113, 119, 125, 134, 138, 161, 163, 166, 193, 194, 216], "ζ = 1/4*": [23, 23, 53, 54, 56, 72, 72, 75, 76, 103, 109, 112, 117, 118, 119, 123, 133, 140, 164, 166, 167, 191, 197, 214], "ζ = 3/8*": [33, 33, 49, 49, 72, 74, 75, 76, 81, 105, 110, 112, 117, 119, 127, 127, 133, 140, 165, 166, 174, 186, 201, 210], "ζ = 1/2": [42, 42, 42, 42, 74, 74, 75, 75, 97, 97, 112, 112, 117, 117, 131, 131, 135, 135, 166, 166, 180, 180, 206, 206]}, "(0, 0, ζ)": {"ζ = 0": [0, 0, 0, 57, 58, 65, 65, 75, 76, 96, 108, 110, 112, 113, 127, 127, 134, 143, 156, 159, 162, 166, 194, 240], "ζ = 1/8*": [9, 14, 18, 58, 58, 61, 71, 72, 77, 95, 104, 108, 113, 114, 127, 128, 134, 143, 156, 159, 162, 166, 195, 240], "ζ = 1/4*": [17, 27, 36, 50, 61, 66, 70, 77, 77, 94, 94, 109, 111, 112, 128, 129, 134, 143, 156, 159, 162, 166, 198, 239], "ζ = 3/8*": [26, 39, 43, 53, 59, 64, 76, 79, 81, 85, 92, 104, 109, 112, 128, 131, 133, 143, 156, 159, 163, 165, 201, 239], "ζ = 1/2": [33, 35, 48, 51, 66, 67, 70, 75, 84, 91, 92, 94, 110, 112, 129, 132, 133, 143, 156, 159, 163, 166, 202, 238]}}, "density_of_states": {"bin_width_cm-1": 20, "percent_of_modes": [0, 1, 7, 21, 11, 17, 17, 5, 10, 5, 5, 1]}, "mean_frequency_cm-1": 115, "mean_frequency_by_element_cm-1": {"Ba": 88, "Se": 113, "S": 171}, "debye_temperature_of_the_mean_frequency_K": 221, "widest_gap_cm-1": 0, "zero_point_energy_meV_per_atom": 21.4, "vibrational_free_energy_meV_per_atom": {"50 K": 20, "100 K": 14, "200 K": -12, "298 K": -51, "600 K": -212, "1000 K": -487}, "vibrational_entropy_J_per_K_mol_atoms": {"50 K": 6.4, "100 K": 17.4, "200 K": 32.6, "298 K": 42.1, "600 K": 59.3, "1000 K": 72.0}, "isochoric_heat_capacity_J_per_K_mol_atoms": {"50 K": 11.7, "100 K": 19.7, "200 K": 23.4, "298 K": 24.2, "600 K": 24.8, "1000 K": 24.9}, "isochoric_specific_heat_at_298_K_J_per_g_K": 0.251, "mean_on_site_force_constant_N_per_m": {"Ba": 71, "Se": 63, "S": 57}, "rms_displacement_along_one_axis_at_298_K_Å": {"Ba": 0.1, "Se": 0.103, "S": 0.107}, "rms_displacement_along_one_axis_at_0_K_Å": {"Ba": 0.04, "Se": 0.046, "S": 0.058}, "rms_displacement_by_axis_at_298_K_Å": {"Ba": {"a": 0.099, "b": 0.102, "c": 0.1}, "Se": {"a": 0.105, "b": 0.102, "c": 0.104}, "S": {"a": 0.103, "b": 0.111, "c": 0.105}}}, "ground_state": {"method": "r²SCAN+rVV10", "program": "dft", "energy_above_hull_meV_per_atom": 5, "magnetic_order": "none"}, "notes_on_the_results": {"notes": ["The zone's boundary is listed only where a wave doubles the cell. The softest mode there has 66% of its kinetic energy on Ba and 32% on Se, and moves the atoms mostly along b.", "The spectrum has no gap wider than 6 cm⁻¹."]}, "run_times": {"this_property": ["r²SCAN+rVV10 single point (8 atoms, 96 k-points): 10 s on 4 vCPUs (AMD EPYC).", "r²SCAN+rVV10 single point, 34 runs: from 8 s (8 atoms, 96 k-points) to 27 s (16 atoms, 48 k-points) on 16 vCPUs, summing to 7.9 min.", "r²SCAN DFPT permittivity and Born charges with their ground state (8 atoms, 48 k-points, further k-points of its own for the field's response): 20 s on 16 vCPUs (AMD EPYC).", "phonopy, phonon spectrum and thermal properties from given force constants (8 atoms): 2 s on 4 vCPUs (AMD EPYC).", "phonopy, phonon density of states from given force constants (8 atoms): 1 s on 4 vCPUs (AMD EPYC).", "phonopy, phonon dispersion from given force constants (8 atoms): 1 s on 4 vCPUs (AMD EPYC).", "Together these used 2.2 vCPU-hours."]}}